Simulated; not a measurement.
{"fragment": "Ru(EtCp)(dmpd)", "formula": "RuC14H20", "covered_by": "dmpd*, 2 in the cell, or 1.3 a nm²", "abbreviations": {"dmpd": "2,4-dimethylpentadienyl, C7H11", "EtCp": "ethylcyclopentadienyl, C7H9"}, "face": "Ru(0001)", "about": "Part of a network of reactions for the thermal atomic layer deposition of Ru on itself. The slab was cut from the crystal at rev-vdW-DF2's lattice (a = 2.711, c = 4.276 Å), and is 6.4 Å thick, with its lowest 50% of atoms held. In rev-vdW-DF2's tests of this slab with Cl, CO and an adatom, a finer k-mesh than the energies' moved an energy of adsorption by up to 0.01 eV (0.5%), a wider cell (where the site was the same) by 0.01 eV (0.6%), and more held layers by 0.07 eV (3.3%), where the percentages are of those energies' mean size.", "method": "Plane-wave PAW DFT in our DFT code. rev-vdW-DF2 made the structures and vibrations, from starts that learned potentials proposed, and r²SCAN+rVV10, optB88-vdW and RPBE are single points on those structures. optB88-vdW is close kin to rev-vdW-DF2, so their agreement shows little. RPBE has no dispersion, so it binds large fragments too weakly, to the slab and to each other. A star marks what is adsorbed. Energies are electronic, with no zero-point energy unless they say so. PET-MAD ran with D3 dispersion. The slab is Ru100, with its lowest 50 atoms held, in a cell of 1.59 nm² by 30 Å, with a dipole correction. Its k-mesh is 2×2 shifted for structures and 3×3 shifted for energies, which are extrapolated from a Gaussian smearing of 0.2 eV. Each energy had a search for lower electronic states. rev-vdW-DF2's also tested for a magnet, and the other methods have spin only where it found one. In a bond or a structure the slab's atoms are marked (s) and the layer's (l), and z is from the slab's highest atom under the layer alone. Atoms count as bonded within 1.22 times the sum of their covalent radii plus 0.1 Å, and hollows of different stacking aren't told apart. Wavenumbers are with the slab held still, so by the reduced mass the stretch of a bond to one of its atoms is too low, by up to about half where that atom is much the lighter. The layer is held still too, so the stretch of a heavy atom's bond to one of its light atoms can be several times too low. The layer's copies are spectators, and whatever the equation names is added to them. Every structure has that same count, which stay whole on the slab but are arranged anew, and its energy is taken against the layer alone, as its own search arranged it, which needn't be the lowest way. What is added can squeeze the spectators into the rest of a small cell, which can cost more than on a wide face at this coverage. Only a metal atom that is added, bare or in a complex, may bond to spectators, and not if one of its ligands is their like. Any other bond to one counts as another species, and so as another step. Whether such a layer would form, or last at a process's temperature, isn't tested here.", "the_layer_alone_in_rev-vdW-DF2": {"copies_by_their_bonds": {"C to 1 Ru (×3); C to 3 Ru (×2); H to 1 Ru": 2}}, "known_errors": ["Against 9 binding energies of H, O and small molecules on Ru, Rh and Ir, derived from measurements, the mean absolute error was 0.33 eV (29% of the mean size) in rev-vdW-DF2, 0.49 (43%) in r²SCAN+rVV10, 0.33 (29%) in optB88-vdW and 0.29 (25%) in RPBE. In rev-vdW-DF2, all of them were too strong. RPBE's error is mostly that of NH₃ and two alkanes, which it binds too weakly or not at all. In rev-vdW-DF2, 7 differences between them of over 0.2 eV (0.61 on average) were 25% off, and 100% had the right sign. So rev-vdW-DF2 missed our pass mark (0.2 eV and 25%, with differences under 50% off and 85% right in sign). Trends between faces are barely tested. No measured case had a halogen, a precursor or a large ligand, or was on Mo or a compound.", "In all 26 whole reactions that were checked against tabulated enthalpies (of metal halides, carbonyls and RuO₄), all four methods put the way from the gaseous precursor to the film too far uphill, by a mean 1.6 to 1.9 eV a molecule (47% to 57% of the mean size). Their spread doesn't show this error, and how it's shared among the steps is unknown.", "That check is of clean faces. Among spectators only two values were checked, water's binding among O on Ru and CO's barrier to burning among O on Rh (with 0.44 of a layer, against the measured 0.5), and the mean absolute error was 0.18 eV (20% of the mean size) in rev-vdW-DF2, 0.33 (37%) in r²SCAN+rVV10, 0.18 (21%) in optB88-vdW and 0.27 (30%) in RPBE. These are too few for a pass.", "A lower arrangement may exist. A fragment that is no step's reactant has seldom had such a start.", "Of 161 random states and tops on covered faces, a search twice as long from another seed found one lower by over 0.1 eV for 29 (18%), by 1.12 eV at most, and only a higher one for 25. It found one for 1 of the 2 that had none.", "In 14 random cases with no spin in the narrower cells, VASP's r²SCAN+rVV10 gave the saddles' heights over their two ends within 0.008 eV of this program's on average (1.0% of their mean size), and 0.04 eV at worst."], "search": "The learned potential PET-MAD relaxed 56 starts, and then 32 changes to the lowest. The starts brought the free molecule down onto the layer or into a hole in it, or took its poses from the clean face, so a lower form may lie behind a barrier. Another learned potential relaxed the lowest again. DFT relaxed 5 of the proposed structures.", "reaction": "Ru(EtCp)(dmpd)(g) → Ru(EtCp)(dmpd)*", "its_energy_eV": {"covered": {"rev-vdW-DF2": -1.17, "r²SCAN+rVV10": -1.49, "optB88-vdW": -1.37, "RPBE": 0.93, "range": "2.42 eV, 195% of their mean size (0.32 eV without RPBE)", "signs": "differ, but only by RPBE's"}, "clean": {"rev-vdW-DF2": -1.49, "r²SCAN+rVV10": -1.93, "optB88-vdW": -1.49, "RPBE": 0.62}}, "rise_from_the_clean_face_eV": {"rev-vdW-DF2": 0.33, "r²SCAN+rVV10": 0.45, "optB88-vdW": 0.13, "RPBE": 0.31, "range": "0.32 eV, 105% of their mean size (0.32 eV without RPBE)", "signs": "agree"}, "in_rev-vdW-DF2": {"bonded": "no bond to the slab", "bonded_on_the_clean_face": "C to 1 Ru (×2)", "bonds_to_the_slab_Å": "none, and the nearest contact is 2.08 Å", "own_bonds_Å": {"Ru1–C2": 2.18, "Ru1–C5": 2.17, "C2–C5": 1.43, "C5–C6": 1.5, "Ru1–C10": 2.22, "C5–C10": 1.44, "Ru1–C12": 2.17, "C10–C12": 1.44, "Ru1–C13": 2.2, "C12–C13": 1.43, "C12–C16": 1.5, "C20–C24": 1.53, "Ru1–C27": 2.2, "C24–C27": 1.5, "Ru1–C28": 2.23, "C27–C28": 1.44, "Ru1–C30": 2.22, "C28–C30": 1.43, "Ru1–C32": 2.19, "C30–C32": 1.43, "Ru1–C34": 2.18, "C27–C34": 1.44, "C32–C34": 1.44}, "bader_charge_e": -0.0, "bader_charges_e": {"Ru1": 0.68, "C2": -0.18, "C5": -0.06, "C6": 0.02, "C10": -0.12, "C12": -0.07, "C13": -0.19, "C16": 0.02, "C20": 0.03, "C24": 0.08, "C27": -0.07, "C28": -0.11, "C30": -0.1, "C32": -0.11, "C34": -0.12}, "work_function_eV": {"the_layer_alone": 3.85, "with_it": 3.21}, "wavenumbers_cm-1": "29 36 43 46 56 59 73 86 106 130 163 175 180 210 212 220 239 256 303 321 334 356 383 396 414 424 429 451 499 525 576 585 593 660 769 793 798 811 815 819 829 851 854 867 876 880 887 942 951 957 975 980 999 1006 1007 1024 1027 1031 1041 1050 1168 1197 1214 1241 1249 1298 1311 1337 1341 1347 1353 1358 1367 1373 1384 1400 1413 1417 1418 1430 1433 1446 1447 1453 1463 2694 2742 2787 2809 2937 2944 2956 2959 2969 3005 3013 3014 3016 3043 3059 3081 3114 3120 3132 3144", "to_the_nearest_spectators_Å": ["H4–H(l) 2.25", "H17–H(l) 2.38"], "structure_Å": "Ru1 0.00 0.00 4.25; C2 0.47 1.41 2.66; H3 -0.29 1.23 1.86; H4 0.57 2.47 2.91; C5 1.61 0.59 2.92; C6 2.91 1.21 3.33; H7 3.51 0.54 3.97; H8 3.51 1.44 2.42; H9 2.74 2.16 3.86; C10 1.53 -0.85 2.87; H11 2.44 -1.38 3.18; C12 0.33 -1.63 2.86; C13 -0.96 -1.08 2.59; H14 -1.19 -0.27 1.86; H15 -1.82 -1.72 2.79; C16 0.46 -3.09 3.22; H17 0.68 -3.67 2.29; H18 -0.49 -3.48 3.63; H19 1.28 -3.28 3.93; C20 2.04 -0.37 8.42; H21 1.82 0.65 8.76; H22 1.31 -1.05 8.88; H23 3.04 -0.65 8.80; C24 1.99 -0.46 6.89; H25 2.75 0.20 6.45; H26 2.24 -1.48 6.56; C27 0.64 -0.08 6.35; C28 -0.49 -0.96 6.19; H29 -0.48 -2.03 6.36; C30 -1.61 -0.18 5.76; H31 -2.60 -0.56 5.52; C32 -1.20 1.18 5.65; H33 -1.82 2.02 5.35; C34 0.19 1.24 6.02; H35 0.81 2.15 6.06; H(l) -0.75 4.26 2.62; H(l) -0.35 -5.80 2.08"}, "notes": ["Ru(EtCp)(dmpd)* is bound differently on the clean face (C to 1 Ru (×2)), so the two faces' values are of unlike states."], "run_times": ["a search for a fragment's layers with the learned potential PET-MAD (244 atoms): 5,777 s on 16 vCPUs (AMD EPYC).", "anneals by molecular dynamics, and relaxations with a learned potential, and not DFT (136 atoms): 109 s on one shared H100.", "relaxations with a learned potential, and not DFT, 2 runs (136 to 171 atoms): 1 to 5 s each on one shared H100.", "rev-vdW-DF2 relaxation of a slab in our DFT code, 9 runs (136 to 171 atoms): 282 to 3,519 s each on 16 vCPUs (AMD EPYC, Intel Xeon).", "rev-vdW-DF2 single point on a slab in our DFT code, with a search for lower electronic states, 2 runs (136 atoms): 68 to 847 s each on 16 vCPUs (AMD EPYC).", "a search for a fragment's poses with the learned potential PET-MAD (135 atoms): 786 s on 16 vCPUs (AMD EPYC).", "a search for a fragment's poses among spectators with the learned potential PET-MAD (171 atoms): 518 s on 16 vCPUs (AMD EPYC).", "a run of our DFT code that needed more memory, 3 runs (136 to 171 atoms): 283 to 383 s each on 16 vCPUs (AMD EPYC, Intel Xeon).", "rev-vdW-DF2 single point on a slab in our DFT code, with a search for lower electronic states, 3 runs (136 to 171 atoms): 521 to 1,652 s each on 32 vCPUs (AMD EPYC, Intel Xeon).", "r²SCAN+rVV10 single point on a slab in our DFT code, with a search for lower electronic states, 2 runs (136 to 171 atoms): 516 to 574 s each on 16 vCPUs (AMD EPYC).", "optB88-vdW single point on a slab in our DFT code, with a search for lower electronic states, 2 runs (136 to 171 atoms): 453 to 519 s each on 16 vCPUs (Intel Xeon).", "RPBE single point on a slab in our DFT code, with a search for lower electronic states, 2 runs (136 to 171 atoms): 129 to 252 s each on 16 vCPUs (AMD EPYC, Intel Xeon).", "rev-vdW-DF2 force constants of an adsorbate by finite differences in our DFT code, 6 runs (171 atoms): 1,586 to 2,337 s each on 16 vCPUs (AMD EPYC, Intel Xeon)."]}